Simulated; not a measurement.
{"formula": "Mo3P2", "space_group": "Pnma", "property": "Bader charges", "method": {"name": "r²SCAN, with Bader's analysis of the density", "program": "our DFT code", "known_error": "In our tests on over 100 crystals, our DFT code's and VASP's mean charges of an element differed by 0.01 e in the median, and by about 0.3 e at most, in perchlorates, where our DFT code's match a calculation with all the electrons."}, "notes": ["Sites are numbered by element in the order of the structure's list, and are given only where an element's atoms differ by 0.05 e or more.", "A Bader charge is not an oxidation state: in a salt it's usually smaller, and in an alloy it also counts how the atoms share the space.", "Our own script averages the atoms' charges, and gives any maximum of the density on a bond between two like atoms of a non-metal or metalloid to those atoms.", "Electrons between the atoms, as in an electride, count as an atom's unless the density has a maximum there."], "values": {"mean_charges_e": {"Mo": 0.67, "P": -1.0}, "charges_of_unlike_sites_e": {"Mo1": 0.69, "Mo2": 0.64, "Mo3": 0.67}, "mean_basin_volumes_Å3": {"Mo": 13.8, "P": 15.1}}, "structure": {"cell": {"a": 9.22, "b": 3.109, "c": 9.987}, "sites": [["Mo", "4c", 0.0594, 0.25, 0.1323], ["Mo", "4c", 0.2254, 0.25, 0.7683], ["Mo", "4c", 0.3681, 0.25, 0.0463], ["P", "4c", 0.3169, 0.25, 0.4671], ["P", "4c", 0.4756, 0.25, 0.8246]], "relaxed_in": "r²SCAN", "starting_structure": "a calculated one from the Alexandria database"}, "ground_state": {"method": "r²SCAN", "program": "our DFT code", "energy_above_hull_meV_per_atom": 43, "magnetic_order": "none"}, "run_times": {"this_property": ["Our DFT code, r²SCAN single point with Bader charges (20 atoms, 312 k-points): 23 s on 16 vCPUs (AMD EPYC)."]}}